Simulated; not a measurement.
{"formula": "Pb5SnS6", "space_group": "C2/m", "property": "refractive index and optical absorption", "method": {"name": "r²SCAN with spin–orbit coupling, by independent particles, with the shift that would give HSE06's gap without the coupling, and without excitons, local fields or phonons", "program": "dft"}, "notes": ["Optical spectrum by independent particles, in the DFT code with r²SCAN and spin–orbit coupling, on the structure that r²SCAN+rVV10 relaxed, without excitons, local fields or phonons. Each transition is smeared by 0.1 eV, which limits how well an onset is placed.", "The remaining notes are on the crystal's structure and ground state.", "Without spin–orbit coupling, the gap in r²SCAN+rVV10 of a compound of Pb, Bi or Po can be far wider than the real one, as it is in PbTe and Bi₂Te₃.", "With spin–orbit coupling a gap in r²SCAN+rVV10 is usually too narrow, so it needn't be nearer the real one than the gap without."], "caution": "Some of these results are doubtful; see the notes after them.", "structure": {"cell": {"a": 7.249, "b": 12.552, "c": 7.246, "beta": 109.48}, "sites": [["Pb", "2a", 0, 0, 0], ["Pb", "4g", 0, 0.3328, 0], ["Pb", "4h", 0, 0.1667, 0.5], ["Sn", "2d", 0, 0.5, 0.5], ["S", "4i", 0.2548, 0, 0.7487], ["S", "8j", 0.2461, 0.3359, 0.7463]], "relaxed_in": "r²SCAN+rVV10", "starting_structure": "a calculated one from the Alexandria database"}, "values": {"refractive_index_at_589_nm": null, "onset_of_direct_absorption_at_1_per_μm_eV": null}, "ground_state": {"method": "r²SCAN+rVV10", "program": "dft", "energy_above_hull_meV_per_atom": 19, "magnetic_order": "none"}, "notes_on_the_results": {"notes": ["Since the unshifted direct gap with the coupling is so narrow, none of the figures in these notes is given as a value.", "Every transition is moved up by 0.18 eV, which without the coupling would make the least direct gap 0.52 eV, as in HSE06. The coupling narrows r²SCAN's least direct gap by 0.32 eV, to 0.02 eV, which the shift makes 0.20 eV. It narrows r²SCAN's band gap by 0.32 eV, and the same change turns the 0.52 eV in HSE06 into 0.20 eV.", "Averaged over polarisations, absorption reaches 1 per μm (10⁴ cm⁻¹) at 0.20 eV, which is at the band gap of 0.20 eV, and 10 per μm at 0.20 eV. At 589 nm (2.10 eV) it is 36 per μm.", "Up to 7 eV, the mean ε₂, smoothed by 0.1 eV, has peaks of 9.0 at 0.8 eV and 27 at 3.2 eV.", "With the ions held, the mean permittivity is 420.41 in the static limit, for a long-wave index of 20.50 and a birefringence of 0.730. At 589 nm the mean refractive index is 4.13 (4.08 at 47° from c, 4.13 along b and 4.17 at 28° from a), with a birefringence of 0.094. That photon's energy lies above the direct gap, so the index there is the real part of a complex one, and can change fast with the wavelength. The mean index rises by 0.4601 from 656 to 486 nm, for an Abbe number of 6.8, which doesn't count, since the crystal absorbs at or near those wavelengths.", "Sunlight (AM1.5G) offers 69.0 mA/cm² above the band gap of 0.20 eV, of which a film 500 nm thick on a mirror, with no reflection at its front, absorbs 69.0. With only the radiative loss of a perfect absorber with that gap, the film's efficiency would be 1.5%.", "Without the coupling, by the same functional and shift, absorption would reach 1 per μm at 0.52 eV, which is at its band gap of 0.52 eV; at 589 nm the absorption would be 21 per μm and the index 4.51; the film's efficiency would be 13.2%.", "The shift exceeds the unshifted direct gap with the coupling, so the strength of the absorption near the edge is uncertain. With the coupling the unshifted direct gap is under 0.15 eV. In this sum one k-point at so narrow a gap stands for its whole cell of the mesh, or is missed, so the absorption near the edge and the permittivity can be out several times over."], "on_the_method": {"known_error": "Our tests don't cover a spectrum that fails its checks."}}, "run_times": {"this_property": ["r²SCAN single point, 2 runs (12 atoms): 13 s (36 k-points) and 38 s (5×5×5 k-mesh) on 4 vCPUs (Intel Xeon).", "r²SCAN single point with band energies (12 atoms, 80 k-points, bands at 150 k-points): 11 s on 16 vCPUs (Intel Xeon).", "r²SCAN single point with band energies (12 atoms, 80 k-points, bands at 18 k-points): 24 s on 4 vCPUs (Intel Xeon).", "HSE06 single point with band energies, 2 runs (12 atoms, 60 k-points): 40 s (bands at 2 k-points) and 51 s (bands at 5 k-points) on 16 vCPUs (Intel Xeon).", "r²SCAN+SOC single point with band energies (12 atoms, 60 k-points, with a search for the band edges over many further k-points): 28 s on 16 vCPUs (Intel Xeon).", "r²SCAN+SOC ground state and band symmetries (12 atoms, 4×4×4 k-mesh): 74 s on 16 vCPUs (Intel Xeon).", "r²SCAN+SOC single point with independent-particle optics (12 atoms, 5×5×5 k-mesh, 10×10×10 k-mesh for the optics, 234 bands): 6.0 min on 16 vCPUs (Intel Xeon).", "r²SCAN single point with independent-particle optics (12 atoms, 5×5×5 k-mesh, 10×10×10 k-mesh for the optics, 117 bands): 53 s on 16 vCPUs (Intel Xeon).", "r²SCAN single point with independent-particle optics (12 atoms, 5×5×5 k-mesh, 117 bands, k·p interpolation between the k-points): 99 s on 4 vCPUs (Intel Xeon).", "Together these used 2.9 vCPU-hours."]}}